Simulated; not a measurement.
{"formula": "Sr2Rh12As7", "space_group": "P-6", "property": "orbital make-up of the electronic states", "method": {"name": "r²SCAN, with Löwdin's projections of the states", "program": "our DFT code", "known_error": "In our tests on 61 crystals, our DFT code and VASP agreed within 0.05 eV on a centre and 1 point on a share nine times in ten, but another choice of orbitals often changes a share by 10 to 60% of itself, and typically moves a centre by 0.1 eV, or by 0.3 for an early metal's d and 0.7 for a metal's p."}, "notes": ["Our DFT code projects the states on free atoms' orbitals, made orthogonal by Löwdin's method, and our own script averages over energy, so counts and shares are approximate.", "A shell's centre is the mean energy of the middle 80% of its filled states, over all its element's atoms, and its marks are the means around their 10% and 90% points. Its count includes its share of the bonds, so a formally empty shell has one too.", "Energies are from the Fermi level, and states are counted down to −12 eV, or −17 for As 4s and As 4p. A shell may have gaps between its marks, so its centre is a mean and needn't be a level. Weight in a distant band can pull a mark far out, and the centre too.", "Densities of states are of both spins, and are converged to about 5%, except beside narrow peaks and in dips. Those at the Fermi level are averaged over about 0.1 eV, so beside a steep edge they take in its tail.", "The rest of the states lies in shells that aren't named, such as most elements' outer s, or in no orbital, as between the atoms. Most metals' empty p shells aren't projected on, so their neighbours' counts and shares take in part of that weight.", "The empty d shell of Sr is projected on for the shares, and not for the counts.", "The d shell of Sr is wide enough to take in part of the neighbours' states, so its weight at the Fermi level can be too high."], "caution": "The crystal's structure or ground state is in some doubt; see the notes after the results.", "values": {"filled_shells": {"Rh 4d": {"electrons_per_atom": 8.3, "centre_eV": -2.83, "lower_mark_eV": -5.4, "upper_mark_eV": -1.1}, "As 4s": {"electrons_per_atom": 1.6, "centre_eV": -12.52, "lower_mark_eV": -13.0, "upper_mark_eV": -7.6}, "As 4p": {"electrons_per_atom": 3.5, "centre_eV": -5.04, "lower_mark_eV": -6.6, "upper_mark_eV": -1.8}}, "states_at_the_fermi_level_per_eV_per_atom": 0.6, "mean_states_per_eV_per_atom_in_ranges_from_the_fermi_level": {"−1.5 to 0 eV": 0.7, "−0.3 to 0 eV": 0.46, "0 to 0.3 eV": 0.63, "0 to 1.5 eV": 0.5}, "shares_at_the_fermi_level_percent": {"Rh 4d": 76, "As 4p": 14, "Sr 4d": 4, "As 4s": 3, "the rest": 4}, "states_at_the_fermi_level_per_eV_per_atom_of_its_element": {"Sr 4d": 0.23, "Rh 4d": 0.8, "As 4s": 0.05, "As 4p": 0.25}}, "structure": {"cell": {"a": 9.988, "c": 3.91}, "sites": [["Sr", "1a", 0, 0, 0], ["Sr", "1d", "1/3", "2/3", 0.5], ["Rh", "3j", 0.1075, 0.3935, 0], ["Rh", "3j", 0.3961, 0.2157, 0], ["Rh", "3k", 0.0506, 0.7745, 0.5], ["Rh", "3k", 0.5248, 0.0792, 0.5], ["As", "1e", "2/3", "1/3", 0], ["As", "3j", 0.0694, 0.6211, 0], ["As", "3k", 0.266, 0.0437, 0.5]], "relaxed_in": "r²SCAN", "starting_structure": "a calculated one from the Alexandria database"}, "ground_state": {"method": "r²SCAN", "program": "our DFT code", "energy_above_hull_meV_per_atom": 6, "magnetic_order": "none"}, "notes_on_the_results": {"notes": ["Within 1.5 eV of the Fermi level the density of states, per eV and atom and averaged over about 0.1 eV, is highest (1.74) at the lower end of that range. Within 1.5 eV of the Fermi level it is lowest (0.27) at −0.50 eV.", "The remaining notes are on the crystal's structure and ground state.", "The crystal lies 6 meV per atom above another structure of this formula, one built by analogy with a form of Dy₂Rh₁₂As₇, in space group P-3."]}, "run_times": {"this_property": ["Our DFT code, r²SCAN single point with density of states, 2 runs (21 atoms, 144 k-points, 1,088-point k-mesh for the density of states): 67 s to 4.6 min each on 16 vCPUs.", "Of these, the runs added for the analysis of the shells (methods run: r²SCAN) used 18 vCPU-minutes.", "Of these, the runs added for the analysis of the Fermi level (methods run: r²SCAN) used 73 vCPU-minutes.", "A calculation may also rest on runs that weren't added for it."]}}